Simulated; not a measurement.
{"title": "H₂S(g) → SH* + H*, at facing atoms of two dimer rows (bare Si and bare Si) on Si(001)-2×1", "sort": "dissociative adsorption", "process": "epitaxy on Si from the vapour, or its doping, pretreatment or contamination", "equation": "H₂S(g) → SH* + H*", "surface": "Si(001)-2×1: rows of dimers, eight to a cell. It is clean. The site is facing atoms of two dimer rows (Si and Si), which are bare. In the equation, * marks a group on the surface.", "molecules": ["hydrogen sulfide"], "series": [{"series": "dissociative adsorption, as the reaction changes (crystal: Si; face: (001)-2×1; cover of the other sites: none; at facing atoms of two dimer rows (bare Si and bare Si))", "what_changes": "the reaction", "here": "H₂S(g) → SH* + H*"}, {"series": "dissociative adsorption, as the site changes (reaction: H₂S(g) → SH* + H*; crystal: Si; face: (001)-2×1; cover of the other sites: none)", "what_changes": "the site", "here": "at facing atoms of two dimer rows (bare Si and bare Si)"}], "method": {"slab": "The slab has 7 atomic layers, and was built at the bulk's r²SCAN+rVV10 lattice constants. Its lowest two layers are held, as is the underside's ending of H. The top's reconstruction and cover were chosen, and weren't tested against others. For this record DFT relaxed all but the 64 held atoms of the slab's 144 (Si₁₁₂H₃₂), in a periodic cell of 15.37 by 15.37 Å at 90° (2.36 nm²) that is 25 Å high.", "dft": "Plane-wave PAW DFT in our DFT code, with a cutoff of 510 eV (around which the plane waves fade out), the single k-point (0.25, 0.25), Gaussian smearing of 0.02 eV and a dipole correction. Each gas is one molecule in a box, at the same cutoff. Structures were converged on r²SCAN+rVV10's own forces, to 0.03 eV/Å unless a doubt says otherwise, by our optimiser, in which a learned potential only chooses the next point. Each energy is then a single point with a search for lower electronic states, magnetic ones included. The values in HSE06-D3(BJ), rev-vdW-DF2 and RPBE are such single points on r²SCAN+rVV10's structures, and not those methods' own minima or saddles. RPBE has no dispersion term, so can put a state that dispersion binds, as it does a large adsorbed molecule, far too high. The values on a finer k-mesh are single points on the same structures. VASP 6.6.1 repeated r²SCAN+rVV10's single points, with its own PAW datasets and a cutoff of 600 eV.", "search": "Paths were searched with the potential PET-MAD (PET-MAD-S 1.6, learned from r²SCAN without spin), with D3(BJ) added. From 2 choices of reacting atoms it relaxed 109 poses with the bonds half made, tried to climb from 15 of them to saddles, and drove the bonds from 10 other starts, and found 5 paths, repeats included. 2 of the lowest paths were then tried in DFT. The record gives one that runs downhill from the gas if there is one, and otherwise the lowest, preferring those without side reactions. Each saddle has a negative curvature in DFT, and was followed down on both sides. A lower path, or another reaction altogether, may exist. Any barrier between the gas and the path's start wasn't searched for in DFT.", "zero_point_terms": "They are harmonic, from the vibrations of 11 atoms at and around the reacting bonds, with all the others held. Each is for r²SCAN+rVV10's own states, and needn't suit a method whose value is between others.", "warnings": "The optimiser's points go through the program's interface for dynamics, which can warn of a trajectory's energy whenever the search jumps to an unrelated structure. A real change of electronic state at a given structure shows against its single point, and is then listed as a doubt."}, "known_errors": ["This sort of step missed our check against measurements. Against 3 measured activation energies of hydrides' and HCl's sticking on Si(001) and Ge(001), with zero-point terms added and the lowest of our mechanisms for each, r²SCAN+rVV10 was off by 0.33 eV on average (98% of their mean size), and too low in each. On the same structures the error was 0.26 eV (77%) in HSE06-D3(BJ), 0.21 eV (62%) in rev-vdW-DF2, 0.19 eV (57%) in RPBE. An apparent activation energy of sticking is only a rough measure of the saddle's energy from the gas.", "In 94 random steps of this kind, a second search with two to four times the tries found a path more than 0.1 eV lower, or one with no barrier, in 6, where barriers averaged 1.0 eV. Six slower ones hadn't ended, and neither search can find a mechanism that wasn't among its routes.", "On our structures, mostly of non-metals, VASP's single points repeated 133 of r²SCAN+rVV10's barriers to 0.008 eV on average (1% of their mean size), and 159 reaction energies to 0.012 eV (1%). A finer k-mesh moved such values by under 0.01 eV on average (under 1%), and by 0.17 eV at most.", "Energies are electronic ones, extrapolated to no smearing, with no zero-point, thermal or entropy terms and no spin–orbit coupling. They hold for this slab and coverage, and the slab's size wasn't varied for this case."], "doubts": ["Some of these results are doubtful; see the notes after them."], "reacting_bonds": {"site_and_mechanism": "SH goes to a surface Si atom and H to the other", "bonds_to_form": ["S145–Si10", "H146–Si11"], "bonds_to_break": ["S145–H146"]}, "outcome": "One saddle was found on the path.", "values": [{"quantity": "barrier", "definition": "The energy of the saddle less that of the path's start.", "eV": {"r²SCAN+rVV10": 0.21, "HSE06-D3(BJ)": 0.29, "rev-vdW-DF2": 0.18, "RPBE": 0.23, "r²SCAN+rVV10 on a finer k-mesh": 0.21, "r²SCAN+rVV10 in VASP": 0.22}, "agreement": "The slab's 3 methods with dispersion span 0.11 eV, or 52% of r²SCAN+rVV10's value.", "zero_point_term_to_add_eV": {"r²SCAN+rVV10": -0.1}}, {"quantity": "saddle's energy from the gas", "definition": "The energy of the saddle less that of the reactants apart. It's negative where the saddle lies below the gas's level.", "eV": {"r²SCAN+rVV10": -0.8, "HSE06-D3(BJ)": -0.8, "rev-vdW-DF2": -0.75, "RPBE": -0.27, "r²SCAN+rVV10 on a finer k-mesh": -0.8, "r²SCAN+rVV10 in VASP": -0.81}, "agreement": "The slab's 3 methods with dispersion agree on the sign, and span 0.05 eV, or 6% of r²SCAN+rVV10's value. RPBE, without dispersion, has the same sign as r²SCAN+rVV10.", "zero_point_term_to_add_eV": {"r²SCAN+rVV10": -0.02}}, {"quantity": "reverse barrier", "definition": "The energy of the saddle less that of the path's end.", "eV": {"r²SCAN+rVV10": 1.69, "HSE06-D3(BJ)": 1.6, "rev-vdW-DF2": 1.28, "RPBE": 1.38, "r²SCAN+rVV10 on a finer k-mesh": 1.69, "r²SCAN+rVV10 in VASP": 1.7}, "agreement": "The slab's 3 methods with dispersion span 0.41 eV, or 24% of r²SCAN+rVV10's value.", "zero_point_term_to_add_eV": {"r²SCAN+rVV10": -0.1}}, {"quantity": "adsorption energy", "definition": "The energy of the path's start less that of the reactants apart. It's negative where the gas binds. In that state Si10–S145 formed already, though none of the step's bonds has parted. Only places near the reacting sites were searched.", "eV": {"r²SCAN+rVV10": -1.01, "HSE06-D3(BJ)": -1.09, "rev-vdW-DF2": -0.92, "RPBE": -0.5, "r²SCAN+rVV10 on a finer k-mesh": -1.01, "r²SCAN+rVV10 in VASP": -1.02}, "agreement": "The slab's 3 methods with dispersion agree on the sign, and span 0.17 eV, or 17% of r²SCAN+rVV10's value. RPBE, without dispersion, has the same sign as r²SCAN+rVV10.", "zero_point_term_to_add_eV": {"r²SCAN+rVV10": 0.08}}, {"quantity": "reaction energy", "definition": "The energy of the path's end less that of the reactants apart. It's negative where the step releases energy. The product is the minimum in which this path ends, relaxed again from a start with unpaired spins, and may not be the lowest.", "eV": {"r²SCAN+rVV10": -2.49, "HSE06-D3(BJ)": -2.4, "rev-vdW-DF2": -2.03, "RPBE": -1.65, "r²SCAN+rVV10 on a finer k-mesh": -2.49, "r²SCAN+rVV10 in VASP": -2.5}, "agreement": "The slab's 3 methods with dispersion agree on the sign, and span 0.46 eV, or 18% of r²SCAN+rVV10's value. RPBE, without dispersion, has the same sign as r²SCAN+rVV10.", "zero_point_term_to_add_eV": {"r²SCAN+rVV10": 0.08}}], "rate_constants": {"about": "log₁₀ of rates in s⁻¹ over one saddle at one site, by harmonic transition-state theory. Each takes its method's energies, and r²SCAN+rVV10's quantum vibrations of the atoms that the zero-point terms cover, with those under 50 cm⁻¹ raised to that. The spread is that of the methods with dispersion. It isn't the whole error, since tunnelling, other paths, anharmonic motion and the other atoms' entropy are left out. None is given where a barrier is too low for the theory, or from a molecule that the method binds by under 3kT. They haven't been checked against measurements, and aren't rates of growth or etching.", "tables": [{"of": "From the path's start over the saddle. The molecule can desorb instead, so this doesn't rank gases by how readily they react.", "rates": [{"celsius": 400, "log10_per_second": {"r²SCAN+rVV10": 11.5, "HSE06-D3(BJ)": 11.0, "rev-vdW-DF2": 11.8, "RPBE": 11.4}, "spread_in_decades": 0.8}, {"celsius": 600, "log10_per_second": {"r²SCAN+rVV10": 11.8, "HSE06-D3(BJ)": 11.3, "rev-vdW-DF2": 12.0, "RPBE": 11.7}, "spread_in_decades": 0.7}, {"celsius": 800, "log10_per_second": {"r²SCAN+rVV10": 11.9, "HSE06-D3(BJ)": 11.6, "rev-vdW-DF2": 12.1, "RPBE": 11.9}, "spread_in_decades": 0.5}, {"celsius": 1000, "log10_per_second": {"r²SCAN+rVV10": 12.1, "HSE06-D3(BJ)": 11.8, "rev-vdW-DF2": 12.2, "RPBE": 12.0}, "spread_in_decades": 0.4}]}, {"of": "Backwards from the path's end over the saddle.", "rates": [{"celsius": 400, "log10_per_second": {"r²SCAN+rVV10": 0.7, "HSE06-D3(BJ)": 1.3, "rev-vdW-DF2": 3.8, "RPBE": 3.0}, "spread_in_decades": 3.1}, {"celsius": 600, "log10_per_second": {"r²SCAN+rVV10": 3.5, "HSE06-D3(BJ)": 4.0, "rev-vdW-DF2": 5.8, "RPBE": 5.3}, "spread_in_decades": 2.3}, {"celsius": 800, "log10_per_second": {"r²SCAN+rVV10": 5.2, "HSE06-D3(BJ)": 5.6, "rev-vdW-DF2": 7.2, "RPBE": 6.7}, "spread_in_decades": 2.0}, {"celsius": 1000, "log10_per_second": {"r²SCAN+rVV10": 6.5, "HSE06-D3(BJ)": 6.8, "rev-vdW-DF2": 8.1, "RPBE": 7.7}, "spread_in_decades": 1.6}]}]}, "notes": ["In the potential, 1 of the 5 paths that were found reached the product with no saddle.", "HSE06-D3(BJ)'s values are less sure, since the program warned of the surface before the step, the path's start, the saddle and the path's end (dispersion reference change)."], "states": {"about": "All of these are r²SCAN+rVV10's, unless a key names another method. An atom's number is its place in the cell, and a bonded neighbour is any atom within about 1.3 times the sum of the covalent radii, which at a saddle can be a mere contact. Energies count from the surface before the step, with any arriving gas far away. An imaginary wavenumber is from DFT's curvature along a direction that the optimiser's model gave, so its size is a lower limit. Stiff vibrations are the harmonic ones above 1300 cm⁻¹, of the atoms around the reacting bonds alone. Bader's charges are left out where their basins were doubtful, and on a slab with covalent bonds between like atoms, where their signs can mislead. Löwdin's are on another scale, and are too positive by the electrons that their orbitals miss, as their mean shows. Atoms' moments are Hirshfeld's. A slab's gap and edges are those of the whole thin slab at its k-points, surface states and underside included, so they aren't the material's own. Those points omit Γ, so they can overstate even the slab's gap, and serve only to compare states. Where a molecule has no bound empty level, its LUMO is a state of its box. The dipole is the whole cell's, and is positive where its positive end is on top.", "in_order": [{"state": "the surface before the step", "is": "a minimum", "bonded_neighbours_Å": {"Si10": "Si22 2.33, Si26 2.33, Si9 2.34", "Si11": "Si12 2.34, Si23 2.39, Si27 2.39"}, "loewdin_charges_e": {"Si10": 0.24, "Si11": -0.12, "mean of all atoms": 0.04}, "gap_eV": {"r²SCAN+rVV10": 0.58, "HSE06-D3(BJ)": 0.96}, "band_edges_from_the_vacuum_eV": {"r²SCAN+rVV10": {"highest_filled": -5.34, "lowest_empty": -4.76}, "HSE06-D3(BJ)": {"highest_filled": -5.51, "lowest_empty": -4.55}}, "dipole_e_Å": -0.33}, {"state": "the arriving gas", "is": "a molecule of H₂S", "lengths_Å": {"S145–H146": 1.34}, "stiff_vibrations_per_cm": [2704, 2718], "bonded_neighbours_Å": {"S145": "H146 1.34, H147 1.34", "H146": "S145 1.34"}, "loewdin_charges_e": {"S145": -0.18, "H146": 0.17, "mean of all atoms": 0.05}, "homo_lumo_gap_eV": {"r²SCAN+rVV10": 6.17, "HSE06-D3(BJ)": 6.45}}, {"state": "the path's start", "is": "a minimum", "energy_eV": -1.01, "lengths_Å": {"S145–Si10": 2.37, "H146–Si11": 3.19, "S145–H146": 1.36}, "stiff_vibrations_per_cm": [2317, 2494], "bonded_neighbours_Å": {"Si10": "Si26 2.35, Si22 2.36, Si9 2.42, S145 2.37", "Si11": "Si12 2.35, Si23 2.39, Si27 2.39", "S145": "H146 1.36, H147 1.37, Si10 2.37", "H146": "S145 1.36"}, "loewdin_charges_e": {"Si10": 0.19, "Si11": -0.19, "S145": 0.17, "H146": 0.17, "mean of all atoms": 0.04}, "gap_eV": {"r²SCAN+rVV10": 0.6, "HSE06-D3(BJ)": 0.98}, "dipole_e_Å": -0.02}, {"state": "the saddle", "is": "a saddle", "energy_eV": -0.8, "lengths_Å": {"S145–Si10": 2.33, "H146–Si11": 2.02, "S145–H146": 1.59}, "angles_deg": {"H146–S145–Si10": 112, "S145–H146–Si11": 174}, "imaginary_wavenumber_per_cm": 685, "stiff_vibrations_per_cm": [2594], "bonded_neighbours_Å": {"Si10": "S145 2.33, Si26 2.34, Si22 2.34, Si9 2.50", "Si11": "Si27 2.37, Si23 2.37, Si12 2.43", "S145": "H147 1.35, H146 1.59, Si10 2.33", "H146": "S145 1.59"}, "loewdin_charges_e": {"Si10": 0.2, "Si11": -0.12, "S145": 0.04, "H146": 0.08, "mean of all atoms": 0.04}, "gap_eV": {"r²SCAN+rVV10": 0.44, "HSE06-D3(BJ)": 0.81}, "dipole_e_Å": -0.14}, {"state": "the path's end", "is": "a minimum", "energy_eV": -2.49, "lengths_Å": {"S145–Si10": 2.15, "H146–Si11": 1.49, "S145–H146": 3.82}, "stiff_vibrations_per_cm": [2182, 2618], "bonded_neighbours_Å": {"Si10": "S145 2.15, Si26 2.36, Si22 2.36, Si9 2.41", "Si11": "H146 1.49, Si23 2.36, Si27 2.36, Si12 2.38", "S145": "H147 1.35, Si10 2.15", "H146": "Si11 1.49"}, "loewdin_charges_e": {"Si10": 0.27, "Si11": 0.19, "S145": -0.21, "H146": -0.03, "mean of all atoms": 0.04}, "moments_muB": {"cell": 0.0, "Si12": -0.58, "Si9": 0.57}, "gap_eV": {"r²SCAN+rVV10": 0.59, "HSE06-D3(BJ)": 0.93}, "dipole_e_Å": -0.27}]}, "structures": {"about": "Positions in Å of the reacting groups and the atoms that hold them, with the vacuum along +z. The slab is periodic in its plane, so two bonded atoms may be printed a cell apart. The minima and saddles are r²SCAN+rVV10's.", "the path's start": "Si9 0.65 7.70 15.32; Si10 3.00 7.71 14.75; Si11 8.28 7.69 15.26; Si12 10.53 7.69 14.56; Si22 3.73 5.68 13.79; Si23 7.79 5.87 13.79; Si26 3.70 9.69 13.71; Si27 7.78 9.50 13.79; S145 4.04 7.93 16.86; H146 5.33 7.97 16.45; H147 3.92 9.30 16.83", "the saddle": "Si9 0.79 7.69 15.39; Si10 3.23 7.70 14.81; Si11 8.10 7.69 15.17; Si12 10.47 7.69 14.65; Si22 3.74 5.68 13.74; Si23 7.75 5.84 13.73; Si26 3.73 9.70 13.71; Si27 7.75 9.54 13.73; S145 4.77 7.68 16.56; H146 6.28 7.68 16.04; H147 4.79 9.01 16.77", "the path's end": "Si9 0.83 7.69 14.94; Si10 3.25 7.70 14.95; Si11 8.47 7.69 15.01; Si12 10.86 7.69 14.90; Si22 3.74 5.70 13.79; Si23 7.79 5.80 13.76; Si26 3.74 9.68 13.77; Si27 7.79 9.57 13.76; S145 4.14 7.64 16.90; H146 7.93 7.69 16.39; H147 3.98 8.96 17.12"}, "notes_on_the_results": {"doubts": ["A further relaxation, which began with an unpaired electron on each lone dangling bond, lowered the path's end by 0.32 eV in r²SCAN+rVV10, and the values use that form. The way to it wasn't calculated, and any other state with two such bonds may be too high by about as much."]}, "run_times": ["relaxations with the learned potential PET-MAD and D3(BJ) (144 atoms): 34 s on 8 vCPUs (AMD EPYC).", "r²SCAN+rVV10 relaxation in our DFT code, with the learned potential PET-MAD choosing the steps, 6 runs (144 to 149 atoms): 44 to 460 s each on 16 vCPUs (AMD EPYC, Intel Xeon).", "r²SCAN+rVV10 single point in our DFT code, with a search for lower electronic states, 8 runs (144 to 147 atoms): 110 to 708 s each on 16 vCPUs (AMD EPYC, AMD EPYC 9755, Intel Xeon).", "search for the step's paths with the learned potential PET-MAD and D3(BJ) (147 atoms): 4,131 s on 16 vCPUs (AMD EPYC).", "r²SCAN+rVV10 relaxation of a molecule in our DFT code, with the learned potential PET-MAD choosing the steps (3 atoms): 16 s on 8 vCPUs (AMD EPYC).", "r²SCAN+rVV10 single point of a molecule in our DFT code, with a search for lower electronic states, 2 runs (3 atoms): 17 to 18 s each on 8 vCPUs (AMD EPYC, AMD EPYC 9755).", "r²SCAN+rVV10 search for saddles and their ends in our DFT code, with the learned potential PET-MAD choosing the steps (147 atoms): 1,663 s on 16 vCPUs (Intel Xeon).", "rev-vdW-DF2 single point of a molecule in our DFT code, with a search for lower electronic states (3 atoms): 11 s on 8 vCPUs (AMD EPYC).", "RPBE single point of a molecule in our DFT code, with a search for lower electronic states (3 atoms): 8 s on 8 vCPUs (AMD EPYC).", "HSE06-D3(BJ) single point of a molecule in our DFT code, with a search for lower electronic states (3 atoms): 14 s on 8 vCPUs (AMD EPYC).", "rev-vdW-DF2 single point in our DFT code, with a search for lower electronic states (144 atoms): 54 s on 16 vCPUs (AMD EPYC).", "RPBE single point in our DFT code, with a search for lower electronic states (144 atoms): 43 s on 16 vCPUs (AMD EPYC).", "HSE06-D3(BJ) single point in our DFT code, with a search for lower electronic states (144 atoms): 22 s on one H200.", "r²SCAN+rVV10 single point in our DFT code, with a search for lower electronic states (144 atoms): 258 s on 32 vCPUs (AMD EPYC).", "rev-vdW-DF2 single points on 3 structures in our DFT code, with a search for lower electronic states (147 atoms): 555 s on 16 vCPUs (AMD EPYC 9755).", "RPBE single points on 3 structures in our DFT code, with a search for lower electronic states (147 atoms): 465 s on 16 vCPUs (Intel Xeon).", "HSE06-D3(BJ) single points on 3 structures in our DFT code, with a search for lower electronic states (147 atoms): 70 s on one H100.", "r²SCAN+rVV10 single points on 3 structures in our DFT code, with a search for lower electronic states (147 atoms): 1,054 s on 32 vCPUs (AMD EPYC).", "r²SCAN+rVV10 force constants by finite differences in our DFT code, 4 runs (144 to 147 atoms): 545 to 4,478 s each on 16 vCPUs (AMD EPYC, AMD EPYC 9755, Intel Xeon).", "r²SCAN+rVV10 force constants by finite differences in our DFT code (3 atoms): 31 s on 8 vCPUs (AMD EPYC)."]}